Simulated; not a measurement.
{"formula": "Cs2HgSn3Se8", "space_group": "P2_12_12_1", "property": "a calculation that gave no result", "of": "the gap in HSE06 with spin–orbit coupling, also where it is narrow", "method": {"name": "HSE06 with spin–orbit coupling, starting from the crystal as relaxed in r²SCAN+rVV10", "program": "dft", "in_general": "HSE06 is made self-consistent with spin–orbit coupling, on the ground state's structure, without temperature or zero-point motion. On 19 semiconductors relaxed in r²SCAN, five with Pb or Bi, it missed measured gaps by 0.16 eV on average. Those of the diamond and zinc-blende types were 0.1 to 0.4 eV too narrow, and inverted ones too narrow or closed. In halide perovskites, tested apart, gaps were at least 0.5 eV too narrow. The DFT code gives the levels, and our own scripts find the band edges among them, starting from where r²SCAN has them with the coupling and HSE06 without it."}, "notes": ["Its times may leave out other runs that it had begun."], "structure": {"cell": {"a": 7.962, "b": 12.639, "c": 18.569}, "sites": [["Cs", "4a", 0.2394, 0.1851, 0.1577], ["Cs", "4a", 0.2493, 0.119, 0.5487], ["Hg", "4a", 0.016, 0.9972, 0.3464], ["Sn", "4a", 0.0091, 0.4787, 0.6537], ["Sn", "4a", 0.2329, 0.4245, 0.9843], ["Sn", "4a", 0.2396, 0.4425, 0.3237], ["Se", "4a", 0.0068, 0.117, 0.9494], ["Se", "4a", 0.0144, 0.1077, 0.7379], ["Se", "4a", 0.0263, 0.8744, 0.2286], ["Se", "4a", 0.0357, 0.8666, 0.4594], ["Se", "4a", 0.2359, 0.6347, 0.1593], ["Se", "4a", 0.2347, 0.6236, 0.955], ["Se", "4a", 0.2393, 0.8584, 0.8509], ["Se", "4a", 0.2428, 0.6419, 0.354]], "relaxed_in": "r²SCAN+rVV10", "starting_structure": "a measured one from the Crystallography Open Database"}, "notes_on_the_results": {"notes": ["For this cell, the hybrid's levels with spin–orbit coupling need more than 48 GiB of memory, and no run with more gave a result here."]}, "run_times": {"this_calculation": ["HSE06 single point with band energies (56 atoms, 4 k-points, bands at 1 k-point): 4.3 min on 32 vCPUs (AMD EPYC).", "r²SCAN+SOC single point with band energies (56 atoms, 4 k-points, with a search for the band edges over many further k-points): 5.9 min on 16 vCPUs (Intel Xeon).", "The DFT code, check of an input that wasn't run, unfinished, 2 runs: 81 s to 2.5 min each on 32 vCPUs.", "Together these used 5.9 vCPU-hours."]}}